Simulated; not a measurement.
{"formula": "Ge2SeS", "space_group": "P2_1/m", "property": "a calculation that gave no result", "of": {"calculation": "a search for hops corrected by DFT", "settings": {"ion": "Ge", "by": "vacancy", "directions": 1}}, "method": {"name": "a search for hops corrected by DFT, for the crystal as relaxed in r²SCAN+rVV10", "program": "UPET 0.3.1, and the DFT code"}, "notes": ["The remaining notes are on the crystal's structure and ground state.", "The gap in r²SCAN+rVV10 is typically 20 to 30% too narrow, by our tests."], "structure": {"cell": {"a": 4.499, "b": 3.708, "c": 10.725, "beta": 90.54}, "sites": [["Ge", "2e", 0.1103, 0.25, 0.3669], ["Ge", "2e", 0.3631, 0.25, 0.8847], ["Se", "2e", 0.5082, 0.25, 0.6536], ["S", "2e", 0.9856, 0.25, 0.1462]], "relaxed_in": "r²SCAN+rVV10", "starting_structure": "an ordered model of a disordered alloy, made by putting other elements into a structure from the Materials Project or the Crystallography Open Database and relaxing it with the learned potential PET-OMat"}, "ground_state": {"method": "r²SCAN+rVV10", "program": "dft", "energy_above_hull_meV_per_atom": 30, "magnetic_order": "none"}, "notes_on_the_results": {"notes": ["No barrier is given for Ge by vacancies, since one candidate hop's saddle wasn't reached or wasn't sought, and the learned potential's rough energy halfway along it leaves open that this hop gives a lower path. The search ran in the learned potential PET-MAD, in a supercell of 48 atoms that repeats every 9.0 Å, with the crystal's lattice held. The vacancy is made by removing Ge²⁺, against a uniform background charge. Ge has covalent bonds here, so a real vacancy may take a lower charge. As the potential relaxes it, without DFT, the vacancy is lowest at Ge1. It is 0.02 eV higher at Ge2. In r²SCAN+rVV10, with the potential's correction for the cell's size, Ge2 is the lowest, and Ge1 is 0.02 eV higher. Energies are counted from the vacancy's lowest form, and the potential's values, with the same correction for the cell's size, are in brackets. Those come from structures that the potential relaxed and DFT didn't. The vacancy's hop calculated in r²SCAN+rVV10 is one from Ge2 to Ge2, of 3.71 Å along b, with its saddle at 0.82 eV (0.69). The potential's own energies, on structures that it relaxed and DFT didn't, give 0.69 eV. Taken as they stand, DFT's give a path along b at 0.82 eV, which includes −0.06 eV for the cell's size, from structures that the potential relaxed and DFT didn't. That figure fails a check, so it may be far off, and doesn't count as a value. In the supercell the potential has 0.73 eV for the saddle that limits its own easiest path, and on the same structures, with no atom moved, a second potential, PET-OMat, has 0.68 eV."]}, "run_times": {"this_calculation": ["The learned potential PET-MAD, relaxations and nudged elastic bands for a vacancy's hops (47 atoms, at least 11 paths, minima and saddles relaxed again with 287 atoms): 14 min on 16 vCPUs (Intel Xeon).", "The learned potential PET-MAD, finite-difference Hessian to precondition DFT's steps, 3 runs (47 atoms): 24 to 25 s each on 4 vCPUs (Intel Xeon), summing to 74 s.", "r²SCAN+rVV10 single point, 6 runs (47 atoms, 1 k-point, charged cell): 12 to 13 s each on 4 vCPUs (AMD EPYC), summing to 77 s.", "Together these used 3.8 vCPU-hours."]}}